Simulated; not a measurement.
{"formula": "La2GeTaN5", "space_group": "Cmc2_1", "property": "Bader charges", "method": {"name": "r²SCAN, with Bader's analysis of the density", "program": "our DFT code", "known_error": "In our tests on over 100 crystals, our DFT code's and VASP's mean charges of an element differed by 0.01 e in the median, and by about 0.3 e at most, in perchlorates, where our DFT code's match a calculation with all the electrons."}, "notes": ["Sites are numbered by element in the order of the structure's list, and are given only where an element's atoms differ by 0.05 e or more.", "A Bader charge is not an oxidation state: in a salt it's usually smaller, and in an alloy it also counts how the atoms share the space.", "Our own script averages the atoms' charges, and gives any maximum of the density on a bond between two like atoms of a non-metal or metalloid to those atoms.", "The values leave out spin–orbit coupling."], "structure": {"cell": {"a": 3.255, "b": 14.723, "c": 10.397}, "sites": [["La", "4a", 0, 0.1121, 0], ["La", "4a", 0, 0.1264, 0.3805], ["Ge", "4a", 0, 0.4472, 0.2376], ["Ta", "4a", 0, 0.2171, 0.6685], ["N", "4a", 0, 0.0473, 0.6441], ["N", "4a", 0, 0.2876, 0.0399], ["N", "4a", 0, 0.3199, 0.2997], ["N", "4a", 0, 0.3443, 0.6858], ["N", "4a", 0, 0.499, 0.8962]], "relaxed_in": "r²SCAN", "starting_structure": "a calculated one from the Alexandria database"}, "values": {"mean_charges_e": {"La": 1.94, "Ge": 1.93, "Ta": 2.5, "N": -1.66}, "charges_of_unlike_sites_e": {"N1": -1.63, "N2": -1.67, "N3": -1.73, "N4": -1.62, "N5": -1.66}, "mean_basin_volumes_Å3": {"La": 17.9, "Ge": 9.0, "Ta": 10.4, "N": 13.9}}, "ground_state": {"method": "r²SCAN", "program": "our DFT code", "energy_above_hull_meV_per_atom": 74, "magnetic_order": "none"}, "notes_on_the_results": {"notes": ["The remaining notes are on the crystal's structure and ground state.", "At its size, the gap in r²SCAN is typically 20 to 40% too narrow, by our tests, and can be under half the real one."]}, "run_times": {"this_property": ["Our DFT code, r²SCAN single point with Bader charges (18 atoms, 160 k-points): 55 s on 4 vCPUs (AMD EPYC)."]}}